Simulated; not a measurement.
{"formula": "CsAlH4", "space_group": "Pnma", "property": "relaxed structure and formation energy", "method": {"name": "r²SCAN", "program": "dft", "known_error": "On compounds other than oxides and halides in our tests, it missed measured formation enthalpies by 0.06 eV per atom and volumes by 1.6% on average. Its competing phases and elements may have used one too. Put on one zero, their energies agreed within 0.13 meV per atom in nine of ten, but about one magnetic run in fifty ended in another state."}, "notes": ["A learned potential took the relaxation's first steps, and DFT finished it. No distortion of lower symmetry was looked for, except any that an order of spins or orbitals brings, so the crystal may be unstable against one.", "The hull is built from a list of measured and predicted phases of these elements, in the same method. Most of those were relaxed by a learned potential and then loosely by DFT, which in a few left the potential's cell as it was.", "The formation energy leaves out zero-point energy, which matters with so much hydrogen.", "A label such as H1 counts that element's sites, in the structure's order.", "The formation energy is relative to bcc Cs, fcc Al and H₂ molecules.", "The gap in r²SCAN is typically 20 to 30% too narrow, by our tests."], "values": {"formation_energy_eV_per_atom": -0.297, "energy_above_hull_meV_per_atom": 0, "cohesive_energy_eV_per_atom": 2.57, "band_gap_eV": 5.51, "gap_is_direct": false, "least_direct_gap_eV": 5.56, "density_g_per_cm3": 2.3, "volume_Å3_per_atom": 19.7, "magnetic_order": "none", "dimensions_of_bonding": 3, "is_polar": false, "nearest_neighbours_Å": {"Al–H": 1.63, "Cs–H": 3.08}, "neighbours": {"Cs": "10 H at 3.08 to 3.39 Å", "Al": "4 H at 1.63 Å [AlH₄ tetrahedron]", "H1": "1 Al at 1.63 Å and 3 Cs (1 at 3.08 and 2 at 3.39 Å)", "H2": "1 Al at 1.63 Å and 1 Cs at 3.10 Å", "H3": "1 Al at 1.63 Å and 3 Cs (1 at 3.10, 1 at 3.15 and 1 at 3.26 Å)"}, "shortest_distances_of_other_pairs_Å": {"Cs–Al": 3.93}, "lowest_mixture_of_other_formulas": [{"formula": "Cs3Al2H9", "space_group": "P6_3/mmc", "share_of_atoms": 0.778, "formation_energy_eV_per_atom": -0.335, "structure_is_from": "Alexandria"}, {"formula": "AlH3", "space_group": "R-3c", "share_of_atoms": 0.222, "formation_energy_eV_per_atom": -0.068, "structure_is_from": "the Materials Project"}], "energy_above_that_mixture_meV_per_atom": -21}, "measured": ["Measured on CsAlH4 (phase not stated): formation enthalpy -164.8 kJ/mol (single crystal).", "Measured on CsAlH4 (phase not stated): formation enthalpy -165 kJ/mol (298 K)."], "structure": {"cell": {"a": 9.949, "b": 6.029, "c": 7.882}, "sites": [["Cs", "4c", 0.1809, 0.25, 0.1621], ["Al", "4c", 0.065, 0.25, 0.6847], ["H", "4c", 0.1902, 0.25, 0.5521], ["H", "4c", 0.4194, 0.25, 0.9088], ["H", "8d", 0.0785, 0.0324, 0.8064]], "relaxed_in": "r²SCAN", "before_relaxation": {"source": "a calculated one from the Materials Cloud three-dimensional crystals database, as copied in the data set Massive Atomic Diversity", "space_group": "Pnma", "cell": {"a": 9.848, "b": 5.817, "c": 7.802}, "sites": [["Cs", "4c", 0.1854, 0.25, 0.1565], ["Al", "4c", 0.0564, 0.25, 0.6906], ["H", "4c", 0.172, 0.25, 0.5397], ["H", "4c", 0.4, 0.25, 0.8815], ["H", "8d", 0.0792, 0.0224, 0.8121]]}}, "notes_on_the_results": {"notes": ["Another structure of this formula, one built by analogy with a form of NaAlH₄, in space group I4_1/amd, lies 1 meV per atom above the crystal, which counts as a tie, and its volume is about 5% smaller.", "No moments survive from a start with parallel spins.", "The band gap is indirect, from a point near k = (0, 0.25, 0.31) to a point near k = (0, 0, 0.42). At their nearest, the two edges' k-points lie 0.28 Å⁻¹ apart. The least direct gap lies at Γ. Here k is in the reciprocal axes of the conventional cell."]}, "run_times": {"relaxation_and_ground_state": ["The learned potential PET-MAD, first guess at the structure, which DFT may not use (24 atoms): 12 s on 4 vCPUs (AMD EPYC).", "r²SCAN single point (24 atoms, 24 k-points, spin-polarised): 19 s on 4 vCPUs (AMD EPYC).", "r²SCAN single point (24 atoms, 80 k-points): 9 s on 16 vCPUs (AMD EPYC).", "r²SCAN relaxation (24 atoms, 24 k-points, 7 steps): 12 s on 16 vCPUs (AMD EPYC).", "r²SCAN single point with band energies, 3 runs (24 atoms, 24 k-points): from 6 s (bands at 17 k-points) to 8 s (bands at 57 k-points) on 16 vCPUs (AMD EPYC), summing to 21 s.", "Together these used 13 vCPU-minutes."]}}